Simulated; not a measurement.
{"formula": "Cr2Si2O7", "space_group": "C2/m", "property": "band gap and magnetic moments under pressure", "method": {"name": "r²SCAN+U (U = 1 eV on Cr), from cells of slightly less and more volume with the shape and atoms relaxed, at 0 K", "program": "dft", "known_error": "In our tests of r²SCAN on nine mostly stiff crystals without moments, the gap's dE/d ln V was on average 1.0 eV from the measured one and its dE/dP 7 meV per GPa, though a soft crystal's error per GPa can be many times that, and those tests say nothing of a magnet's slopes."}, "notes": ["The remaining notes are on the crystal's structure and ground state.", "In our tests on oxides, the gap in r²SCAN with a U missed measured ones by 0.5 eV on average, and was about as often too wide as too narrow.", "r²SCAN+U can choose the wrong magnetic order, or give one to a crystal that really has none."], "caution": "The crystal's structure or ground state is in some doubt; see the notes after the results.", "structure": {"cell": {"a": 6.175, "b": 8.244, "c": 4.623, "beta": 101.5}, "sites": [["Cr", "4g", 0, 0.3155, 0], ["Si", "4i", 0.232, 0, 0.4048], ["O", "2c", 0, 0, 0.5], ["O", "4i", 0.3988, 0, 0.7305], ["O", "8j", 0.2406, 0.1651, 0.2122]], "relaxed_in": "r²SCAN+U (U = 1 eV on Cr)", "starting_structure": "a calculated one from the Alexandria database"}, "values": {"gap_slope_with_pressure_meV_per_GPa": 13.7, "gap_slope_with_log_volume_eV": -2.64, "least_direct_gap_slope_with_log_volume_eV": -2.77, "log_moment_slope_with_log_volume": 0.21, "hydrostatic_bulk_modulus_GPa": 192}, "ground_state": {"method": "r²SCAN+U", "program": "dft", "energy_above_hull_meV_per_atom": 86, "band_gap_eV": 3.12, "magnetic_order": "antiferromagnetic"}, "notes_on_the_results": {"notes": ["With 2% less and more volume (steps of 0.02 in ln V), and the shape and atoms relaxed, in the same magnetic order, the pressure changes by +3.99 and −3.70 GPa, which is a bulk modulus of 192 GPa. Each 1% of volume changes a by 0.33%, b by 0.42% and c by 0.27%, and the angles too.", "The r²SCAN+U gap changes by +50 meV when squeezed and by −55 meV when stretched, so dE/d ln V is −2.64 eV and dE/dP is 13.7 meV per GPa.", "The least direct gap changes by +53 meV when squeezed and by −58 meV when stretched, so its dE/d ln V is −2.77 eV and its dE/dP is 14.4 meV per GPa.", "The integral of the spin density's size, which is 0.56 μB per atom, changes by −0.40% when squeezed and by +0.42% when stretched, so d ln m/d ln V is 0.21.", "The remaining notes are on the crystal's structure and ground state.", "In rougher runs, whose k-points may differ, another magnetic order lies only 0.1 meV per Cr below the one that is given, and has a gap in r²SCAN+U that is about 0.3 eV narrower."]}, "run_times": {"this_property": ["r²SCAN+U relaxation in a fixed cell, 7 runs (11 atoms, 360 k-points, spin-polarised): from 18 s (2 steps) to 32 s (5 steps) on 16 vCPUs (AMD EPYC), summing to 3.0 min.", "r²SCAN+U single point with band energies, 3 runs (11 atoms, 360 k-points, bands at 76 k-points, spin-polarised): 12 to 17 s each on 16 vCPUs (AMD EPYC), summing to 42 s.", "Together these used 60 vCPU-minutes."]}}